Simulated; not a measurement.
{"formula": "Ba2PtO3", "space_group": "Immm", "property": "dielectric response", "method": {"name": "r²SCAN perturbation theory, at 0 K", "program": "dft", "known_error": "In our tests against measurements, in r²SCAN, electronic permittivities over 5, in transition metals' compounds, were typically 16% too high (12 crystals)."}, "notes": ["In our tests on crystals that have gaps under 1.5 eV and no Pb or Bi, the electronic permittivity was up to 40% off.", "The indices and the reflectance, at normal incidence, hold well below the gap and above the vibrations, and the polarisability is by Clausius and Mossotti's relation. A single permittivity is a mean over directions, and the single index and the reflectance follow from the mean electronic permittivity. The principal indices are listed lowest first, and the birefringence is their spread.", "Tensors have x along a and y in the plane of a and b, and a Born tensor is that of the atom at its site's listed position, with a row for each direction of the field. An element's sites are numbered in the structure's order.", "The listed frequencies are harmonic, at Γ and transverse, with each degenerate set given once, and a negative one is imaginary. Stability away from Γ wasn't calculated.", "The values leave out spin–orbit coupling."], "caution": "Some of these results are doubtful; see the notes after them.", "structure": {"cell": {"a": 3.903, "b": 4.079, "c": 13.294}, "sites": [["Ba", "4i", 0, 0, 0.3548], ["Pt", "2a", 0, 0, 0], ["O", "2d", 0.5, 0, 0.5], ["O", "4i", 0, 0, 0.1554]], "relaxed_in": "r²SCAN", "starting_structure": "a calculated one, made by putting other elements into a structure from the Materials Project or the Crystallography Open Database and relaxing it with the learned potential PET-OMat"}, "values": {"static_permittivity": null, "electronic_permittivity": 5.31, "ionic_permittivity": null, "refractive_index": 2.3, "principal_refractive_indices": [2.192, 2.316, 2.402], "birefringence": 0.211, "reflectance_below_the_gap": 0.156, "electronic_polarisability_Å3_per_formula_unit": 14.9, "static_permittivity_tensor": null, "electronic_permittivity_tensor": [[4.8, 0, 0], [0, 5.77, 0], [0, 0, 5.36]], "born_charges_e": [{"site": "Ba", "mean": 2.92, "tensor": [[3.04, 0, 0], [0, 2.68, 0], [0, 0, 3.04]]}, {"site": "Pt", "mean": 1.39, "tensor": [[-1.42, 0, 0], [0, 3.36, 0], [0, 0, 2.24]]}, {"site": "O1", "mean": -2.58, "tensor": [[-1.24, 0, 0], [0, -5.09, 0], [0, 0, -1.41]]}, {"site": "O2", "mean": -2.32, "tensor": [[-1.71, 0, 0], [0, -1.81, 0], [0, 0, -3.45]]}], "infrared_active_frequencies_cm-1": [-144, 72, 100, 140, 145, 251, 306, 434, 534], "permittivity_that_each_adds": null, "other_optical_frequencies_cm-1": [86, 92, 155, 174, 242, 532], "highest_polar_longitudinal_frequency_cm-1": 663}, "ground_state": {"method": "r²SCAN", "program": "dft", "energy_above_hull_meV_per_atom": 0, "magnetic_order": "none"}, "notes_on_the_results": {"notes": ["The least direct gap is only 1.08 eV in r²SCAN, whose gaps are usually too narrow, so the electronic permittivity and the figures that grow with it may be too large. In our tests r²SCAN's ε∞ was 7% above measurement in GaAs, but 29% in Cu₂O, whose band edge has d states.", "The static permittivity is too unsure to count as a result. A vibration at Γ is imaginary, at 144i cm⁻¹, so in r²SCAN the crystal would distort, unless zero-point motion or heat holds it. The ions' response holds only at a minimum. Moving the atoms along the vibration at 144i cm⁻¹ would lower the space group to Imm2. From the electrons and the real vibrations alone, the static permittivity would be 13.2 along a, 17.7 along b and 17.4 along c, with a mean of 16.1.", "The lowest optical vibration's kinetic energy is 68% O and 25% Pt, and the highest one's 91% O.", "By site, the lowest vibration's kinetic energy is 67% O1 and 25% Pt.", "The structure's symmetry forbids piezoelectricity.", "The remaining notes are on the crystal's structure and ground state.", "In r²SCAN, a gap as narrow as this crystal's is often half the real one, or less."]}, "run_times": {"this_property": ["r²SCAN DFPT Γ-point phonons, permittivity and Born charges with their ground state (6 atoms, 240 k-points, further k-points of its own for the field's response): 22 s on 16 vCPUs (AMD EPYC)."]}}